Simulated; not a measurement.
{"formula": "TiNb6V", "space_group": "Cmmm", "property": "relaxed structure and formation energy", "method": {"name": "r²SCAN", "program": "dft", "known_error": "On magnetic metals in our tests, it missed measured formation enthalpies by 0.08 eV per atom and volumes by 2% on average. Its competing phases and elements may have used any of our builds. Put on one zero, their energies agreed within 0.13 meV per atom in nine of ten, but about one magnetic run in fifty ended in another state."}, "notes": ["A learned potential took the relaxation's first steps, and DFT finished it. No distortion of lower symmetry was looked for, except any that an order of spins or orbitals brings, so the crystal may be unstable against one.", "The hull is built from a list of measured and predicted phases of these elements, in the same method. Most of those were relaxed by a learned potential and then loosely by DFT, which in a few left the potential's cell as it was.", "In our tests the cohesive energies of 22 transition metals missed by 0.4 eV per atom on average, and a compound carries its elements' errors in proportion.", "The states at the Fermi level are averaged over about 0.1 eV.", "A label such as Nb1 counts that element's sites, in the structure's order.", "The formation energy is relative to ω-Ti (lower in r²SCAN than its usual form), bcc Nb and bcc V.", "Our list of phases has no other structure of this formula, so none was compared.", "r²SCAN can give a metal moments that are too large, or that the real one lacks, and can choose the wrong order."], "values": {"formation_energy_eV_per_atom": 0.032, "energy_above_hull_meV_per_atom": 43, "cohesive_energy_eV_per_atom": 5.96, "band_gap_eV": 0.0, "states_at_fermi_level_per_eV_per_atom": 1.15, "unenhanced_sommerfeld_coefficient_mJ_per_K2_per_mol_of_atoms": 2.71, "density_g_per_cm3": 7.77, "volume_Å3_per_atom": 17.52, "magnetic_order": "ferrimagnetic", "kind_of_order_is_decided_in_this_method": true, "net_moment_μB_per_formula_unit": 0.41, "dimensions_of_bonding": 3, "is_polar": false, "nearest_neighbours_Å": {"Nb–V": 2.78, "Nb–Nb": 2.81, "Ti–Nb": 2.85}, "neighbours": {"Ti": "12 Nb (8 at 2.85 and 4 at 3.25 Å) and 2 V at 3.29 Å", "Nb1": "10 Nb (4 at 2.81, 4 at 3.27 and 2 at 3.29 Å), 2 Ti at 2.85 Å and 2 V at 2.85 Å", "Nb2": "2 V at 2.78 Å, 10 Nb at 2.84 to 3.40 Å and 2 Ti at 2.85 Å", "Nb3": "10 Nb (8 at 2.81 to 2.87 and 2 at 3.29 Å), 2 Ti at 3.25 Å and 2 V at 3.28 Å", "V": "12 Nb (4 at 2.78, 4 at 2.85 and 4 at 3.28 Å) and 2 Ti at 3.29 Å"}, "lowest_mixture_of_other_formulas": [{"formula": "Nb", "share_of_atoms": 0.688}, {"formula": "NbV2", "space_group": "P6_3/mmc", "share_of_atoms": 0.188, "formation_energy_eV_per_atom": -0.063, "structure_is_by_analogy": true}, {"formula": "Ti", "share_of_atoms": 0.125}], "energy_above_that_mixture_meV_per_atom": 43}, "structure": {"cell": {"a": 6.576, "b": 9.335, "c": 4.567}, "sites": [["Ti", "2a", 0, 0, 0], ["Nb", "4e", 0.25, 0.25, 0], ["Nb", "4h", 0.2589, 0, 0.5], ["Nb", "4j", 0, 0.2472, 0.5], ["V", "2b", 0.5, 0, 0]], "relaxed_in": "r²SCAN", "before_relaxation": {"source": "a calculated one from the Alexandria database", "space_group": "Cmmm", "cell": {"a": 6.561, "b": 9.285, "c": 4.618}, "sites": [["Ti", "2a", 0, 0, 0], ["Nb", "4e", 0.25, 0.25, 0], ["Nb", "4h", 0.2612, 0, 0.5], ["Nb", "4j", 0, 0.2457, 0.5], ["V", "2b", 0.5, 0, 0]]}}, "run_times": {"relaxation_and_ground_state": ["The learned potential PET-OMat, first guess at the structure, which DFT may not use (8 atoms): 7 s on 4 vCPUs (Intel Xeon).", "r²SCAN single point (8 atoms, 72 k-points, spin-polarised): 1.8 min on 4 vCPUs (AMD EPYC).", "r²SCAN relaxation, 3 runs (spin-polarised): from 17 s (8 atoms, 256 k-points, 6 steps) to 37 s (16 atoms, 144 k-points, 6 steps) on 16 vCPUs (AMD EPYC), summing to 80 s.", "r²SCAN single point, 6 runs (8 atoms, light settings): from 10 s (288 k-points) to 21 s (360 k-points, spin-polarised) on 4 vCPUs (AMD EPYC), summing to 1.8 min.", "r²SCAN single point, 10 runs (spin-polarised): from 13 s (16 atoms, 180 k-points, light settings) to 62 s (16 atoms, 192 k-points, light settings) on 16 vCPUs (AMD EPYC), summing to 4.1 min.", "r²SCAN single point with band energies (8 atoms, 648 k-points, bands at 257 k-points, spin-polarised): 16 s on 16 vCPUs (AMD EPYC).", "Together these used 1.8 vCPU-hours."]}}